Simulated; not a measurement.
{"formula": "SrY2O4", "space_group": "Cmcm", "property": "point defect", "of": {"defect": "Y on Sr's site"}, "method": {"name": "r²SCAN supercell at one k-point, searched from several starting structures in PBEsol, corrected for its size, and set against HSE06's band edges", "program": "VASP 6.6.1, with our DFT code for the band edges and the permittivity, and pydefect 0.10.1 for the correction"}, "notes": ["Charges from +1 to −1 were calculated, in a supercell of 70 atoms whose images lie 10.1 Å apart. There, at one mean-value k-point, away from Γ, VASP relaxed ten defect structures with PBEsol, and then, with r²SCAN, the best at each charge that the defect held. A relaxation stops, often at its first step in the second functional, once it is predicted to gain under 4 meV more in the first or 8 meV in the second, and that gain is counted. One that runs out of steps may have up to 50 meV left. The size correction (after Kumagai and Oba) uses a static permittivity of 16.2 to 19.2 by axis.", "The remaining notes are on the crystal's structure and ground state.", "The gap in r²SCAN is typically 20 to 30% too narrow, by our tests."], "caution": "Some of these results are doubtful; see the notes after them.", "structure": {"cell": {"a": 3.363, "b": 11.15, "c": 11.096}, "sites": [["Sr", "4c", 0, 0.1128, 0.25], ["Y", "8f", 0, 0.3669, 0.0727], ["O", "4a", 0, 0, 0], ["O", "4c", 0, 0.4545, 0.25], ["O", "8f", 0, 0.2645, 0.6087]], "relaxed_in": "r²SCAN", "starting_structure": "a calculated one from the Alexandria database"}, "values": {"host_band_gap_eV": 4.7, "stable_charges": [1, 0], "transition_levels": [{"charges": "+1/0", "above_valence_band_eV": 4.67, "below_conduction_band_eV": 0.03, "kind": "shallow donor"}], "formation_energy_with_fermi_level_at_valence_band_top_eV": {"+1": -3.7, "0": 0.97}, "formation_energy_with_fermi_level_in_mid_gap_eV": -1.35, "growth_for_these_energies": {"favours_the_defect": "most", "chemical_potentials_from_elements_at_0_K_eV": {"Y": -0.75, "Sr": 0.0}, "in_equilibrium_with": ["the phases into which the crystal would decompose, in its place", "elemental Sr", "solid SrO from the Materials Project", "solid Y₂O₃ from the Materials Project"]}, "opposite_growth": {"chemical_potentials_from_elements_at_0_K_eV": {"Y": -8.03, "Sr": -4.85}, "in_equilibrium_with": ["the phases into which the crystal would decompose, in its place", "O₂ gas at 1000 K and 1 bar", "solid SrO from the Materials Project", "solid Y₂O₃ from the Materials Project"], "adds_to_formation_energy_eV": 2.43}}, "ground_state": {"method": "r²SCAN", "program": "our DFT code", "energy_above_hull_meV_per_atom": 32, "magnetic_order": "none"}, "notes_on_the_results": {"notes": ["Aligned by the mean electrostatic potential, HSE06's valence-band top lies 0.76 eV below r²SCAN's, and its conduction-band bottom 0.26 eV above r²SCAN's, whose gap is 3.68 eV with the supercell's settings. Unless it is said below, a deep level stays put while those edges move, so its depth changes by that edge's shift.", "The level (+1/0) is shallow: no deeper state of its electron was found by a search that began in PBEsol, and a hydrogen-like model with a calculated band mass of 0.72 free-electron masses binds it by roughly 0.03 eV.", "At a charge of +1, it has 6 O at 2.22 to 2.54 Å, where Sr had 6 O at 2.44 to 2.68 Å.", "These energies put the crystal 22 meV per atom above its competing phases of other formulas, which is within the functional's error, so it is taken as level with them, which narrows the chemical potentials' range or fixes them.", "At a charge of −1 the extra electrons spread widely from each of the search's usual starting structures that settled in PBEsol, whose conduction band lies too low. So four distorted starting structures were relaxed again at a k-point where that band lies 0.72 eV higher. None gave a settled structure with those electrons localised in the gap. A DX centre isn't ruled out.", "O₂ is taken as no richer than at 1000 K and 1 bar, and all else is at 0 K. With the Fermi level less than 3.70 eV above the valence-band top its energy is below zero, so it would form until it had pushed the Fermi level back.", "Only the nearest neighbours are listed, so longer bonds may be left out. HSE06 often makes so wide a gap too narrow, by a few tenths of an eV or, in the widest, by over 2 eV, so levels may lie further from one edge or both than is given, and one just inside the true gap may be missed. The edges' error also passes into the formation energies of charged states, and of those with a shallow or localised carrier.", "The remaining notes are on the crystal's structure and ground state.", "The crystal lies 32 meV per atom above another structure of this formula, a measured one (COD 2002282) in space group Pnma."], "on_the_method": {"known_error": "This sort of defect wasn't checked systematically, but donors' levels deeper than 0.1 eV were 0.4 eV from measured ones on average, and anion vacancies' 0.6 eV; formation energies were 0.5 eV off for Schottky and Frenkel pairs, nearly all in halides, and a like calculation of neutral oxygen vacancies was 0.8 eV off."}}, "run_times": {"this_property": ["Our DFT code, r²SCAN single point (14 atoms, 48 k-points): 9 s on 4 vCPUs (AMD EPYC).", "Our DFT code, HSE06 single point with band energies (14 atoms, 24 k-points, bands at 1 k-point): 30 s on 16 vCPUs (AMD EPYC).", "Our DFT code, r²SCAN single point with band energies (14 atoms, 96 k-points, bands at 4 k-points): 13 s on 4 vCPUs (AMD EPYC).", "Our DFT code, r²SCAN DFPT Γ-point phonons, permittivity and Born charges with their ground state (14 atoms, 48 k-points, further k-points of its own for the field's response): 28 s on 16 vCPUs (AMD EPYC).", "pydefect, finite-size charge corrections, 11 runs: 2 to 4 s each on 4 vCPUs, summing to 33 s.", "Its runs, timed or not, include those on the perfect crystal, and any on an element, but not those behind its hull of competing phases."]}}